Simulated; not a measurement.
{"formula": "MgGa2GeN4", "space_group": "I-42m", "property": "point defect", "of": {"defect": "N vacancy"}, "method": {"name": "DD-RSH-CAM supercell at one k-point, with the atoms held where r²SCAN left them after a search in PBEsol, and corrected for its size", "program": "VASP 6.6.1, with our DFT code for the band gap and the permittivities, and pydefect 0.10.1 for the correction", "known_error": "Seven anion vacancies' levels were 0.2 eV from measured ones on average."}, "notes": ["Charges from +3 to −1 were calculated, in a supercell of 80 atoms whose images lie 9.9 Å apart. There, at one mean-value k-point, away from Γ, VASP relaxed 13 defect structures with PBEsol, and then, with r²SCAN, the best at each charge that the defect held. A relaxation stops, often at its first step in the second functional, once it is predicted to gain under 4 meV more in the first or 8 meV in the second, and that gain is counted. One that runs out of steps may have up to 50 meV left. The size correction (after Kumagai and Oba) uses a static permittivity of 9.1 to 9.7 by axis.", "The remaining notes are on the crystal's structure and ground state.", "The gap in r²SCAN is typically 20 to 30% too narrow, by our tests."], "caution": "Some of these results are doubtful; see the notes after them.", "values": {"host_band_gap_eV": 3.94, "stable_charges": [3, 2, 1, 0, -1], "transition_levels": [{"charges": "+3/+2", "above_valence_band_eV": 0.86, "below_conduction_band_eV": 3.09}, {"charges": "+2/+1", "above_valence_band_eV": 0.97, "below_conduction_band_eV": 2.97}, {"charges": "+1/0", "above_valence_band_eV": 3.43, "below_conduction_band_eV": 0.51}, {"charges": "0/-1", "above_valence_band_eV": 3.77, "below_conduction_band_eV": 0.17}]}, "structure": {"cell": {"a": 4.574, "c": 8.815}, "sites": [["Mg", "2a", 0, 0, 0], ["Ga", "4d", 0, 0.5, 0.25], ["Ge", "2b", 0, 0, 0.5], ["N", "8i", 0.2319, 0.2319, 0.3742]], "relaxed_in": "r²SCAN", "starting_structure": "a calculated one from the Alexandria database"}, "ground_state": {"method": "r²SCAN", "program": "our DFT code", "energy_above_hull_meV_per_atom": 24, "magnetic_order": "none"}, "notes_on_the_results": {"notes": ["VASP then ran DD-RSH-CAM on five of the defect's structures and on the perfect cell, with the atoms held. Those are the states that were stable in r²SCAN or might become so, and the hybrid hasn't tested any other charge. The valence-band top is the perfect cell's highest level, moved by r²SCAN's step from its k-point to the true top, and the gap of 3.9 eV is DD-RSH-CAM's by our DFT code. DD-RSH-CAM's share of exact exchange falls from 100% at short range to 20% at long range, which is the inverse of the crystal's electronic permittivity, and is half way between at 0.3 Å.", "As the Fermi level rises through the gap, the defect's charge goes from +3 to +2, then +1, then 0, then −1. (+3/+2) lies 0.86 eV above the valence-band top and 3.09 eV below the conduction-band bottom. (+2/+1) lies 0.97 eV above the valence-band top and 2.97 eV below the conduction-band bottom. (+1/0) lies 3.43 eV above the valence-band top and 0.51 eV below the conduction-band bottom. (0/−1) lies 3.77 eV above the valence-band top and 0.17 eV below the conduction-band bottom.", "Counting from the valence-band top, the study from r²SCAN's energies, in HSE06's gap of 3.4 eV, has (+3/+2) at 0.29 eV; (+2/+1) at 0.48 eV; (+1/0) at 2.81 eV; (0/−1) at 3.19 eV. That puts (+3/+2) 3.14 eV, (+2/+1) 2.95 eV, (+1/0) 0.62 eV and (0/−1) 0.23 eV below HSE06's conduction-band bottom.", "At a charge of +3, its nearest Ge (at first 1.87 Å away) moves about 0.4 Å outwards, its 2 nearest Ga (at first 1.96 Å away) move about 0.4 Å outwards, and its nearest Mg (at first 2.06 Å away) moves about 0.25 Å outwards. At a charge of +2, with one unpaired electron and 53% of the atoms' spin on one Ge and three N, its nearest Ge (at first 1.87 Å away) moves about 0.1 Å outwards, its 2 nearest Ga (at first 1.96 Å away) move about 0.25 Å outwards, and its nearest Mg (at first 2.06 Å away) moves about 0.1 Å outwards. At a charge of +1, its nearest Ge (at first 1.87 Å away) moves about 0.1 Å inwards, its 2 nearest Ga (at first 1.96 Å away) move about 0.1 Å outwards, and its nearest Mg (at first 2.06 Å away) moves about 0.05 Å outwards. At a charge of 0, with one unpaired electron and 41% of the atoms' spin on one Ge and one Ga, its nearest Ge (at first 1.87 Å away) moves about 0.05 Å inwards, its 2 nearest Ga (at first 1.96 Å away) move about 0.05 Å inwards, and its nearest Mg (at first 2.06 Å away) moves about 0.05 Å inwards. At a charge of −1, its nearest Ge (at first 1.87 Å away) moves about 0.05 Å inwards, its 2 nearest Ga (at first 1.96 Å away) move about 0.1 Å inwards, and its nearest Mg (at first 2.06 Å away) moves about 0.15 Å inwards.", "The charge +2 is stable by only 0.05 eV, which is within this method's error, so it may not be stable at all."]}, "run_times": {"this_property": ["Our DFT code, r²SCAN DFPT permittivity and Born charges with their ground state (8 atoms, 147 k-points, further k-points of its own for the field's response): 25 s on 4 vCPUs (AMD EPYC).", "Our DFT code, RPA@r²SCAN dielectric matrix at one q-point with its ground state (8 atoms, 9 k-points, 828 empty bands, 150 eV screening cutoff): 22 s on 4 vCPUs (AMD EPYC).", "Our DFT code, DD-RSH-CAM single point (8 atoms, 5×5×5 k-mesh): 19 s on 16 vCPUs (AMD EPYC).", "Our DFT code, DD-RSH-CAM's screened stand-in single point with band energies (8 atoms, 5×5×5 k-mesh, bands at 1 k-point): 36 s on 16 vCPUs (AMD EPYC).", "Our DFT code, r²SCAN single point (8 atoms, 5×5×5 k-mesh): 6 s on 4 vCPUs (AMD EPYC).", "Our DFT code, HSE06 single point with band energies (8 atoms, 5×5×5 k-mesh, bands at 1 k-point): 22 s on 16 vCPUs (AMD EPYC).", "Our DFT code, r²SCAN single point with band energies (8 atoms, 245 k-points, bands at 4 k-points): 7 s on 4 vCPUs (AMD EPYC).", "Our DFT code, r²SCAN DFPT Γ-point phonons, permittivity and Born charges with their ground state (8 atoms, 147 k-points, further k-points of its own for the field's response): 18 s on 16 vCPUs (AMD EPYC).", "pydefect, finite-size charge corrections, 18 runs: 2 to 3 s each on 4 vCPUs, summing to 41 s.", "Its runs, timed or not, include those on the perfect crystal, and the semilocal search for the defect's structures."]}}